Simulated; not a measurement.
{"title": "Dissociative adsorption, on bare Nb(110): CoCp(CO)₂ dissociates at its bond to CO", "sort": "dissociative adsorption", "process": "Steps of this sort occur in chemical vapour and atomic layer deposition. These molecules and this surface are one of many combinations that were calculated for comparison, and need not be a working process.", "equation": "CoCp(CO)₂ → Co(C₅H₅)(CO)* + CO*", "notation": "A star marks what is bound to the surface. Cp is cyclopentadienyl and CO is carbonyl.", "surface": "bare Nb(110)", "molecules": ["CoCp(CO)₂, dicarbonyl(cyclopentadienyl)cobalt"], "series": [{"series": "on several surfaces: CoCp(CO)₂ dissociates at its bond to CO", "what_changes": "the surface", "here": "bare Nb(110)"}], "method": {"slab": "The slab was cut from the bulk crystal, with 4 atomic layers. The lowest 2 are held at the bulk's places. The cell has r²SCAN+rVV10's own lattice constants. For this record DFT relaxed all but the 32 held atoms of the slab's 64 (Nb₆₄), in a periodic cell of 11.41 by 11.41 Å at 109° (1.23 nm²) that is 25 Å high.", "dft": "Plane-wave PAW DFT in our DFT code, with a cutoff of 540 eV (around which the plane waves fade out), a 3×3 mesh of k-points centred on Γ, Gaussian smearing of 0.2 eV and a dipole correction. Each gas is one molecule in a box, at the same cutoff. Structures were converged on r²SCAN+rVV10's own forces, to 0.03 eV/Å unless a doubt says otherwise, by our optimiser, in which a learned potential only chooses the next point. Each energy is then a single point with a search for lower electronic states, magnetic ones included. The values in rev-vdW-DF2 and RPBE are such single points on r²SCAN+rVV10's structures, and not those methods' own minima or saddles. RPBE has no dispersion term, so can put a state that dispersion binds, as it does a large adsorbed molecule, far too high.", "search": "Paths were searched with the potential PET-MAD (PET-MAD-S 1.6, learned from r²SCAN without spin), with D3(BJ) added. From 6 choices of reacting atoms it relaxed 224 poses with the bonds half made, tried to climb from 32 of them to saddles, and drove the bonds from 20 other starts, and found 23 paths, repeats included. The choices were of these sorts: over one Nb atom; with the molecule's Co brought to a Nb atom bonded to ten Nb, and its C to a Nb atom bonded to ten Nb. A second learned potential made 177 further searches for saddles and relaxed 200 poses of the adsorbed gas. The path that is given began as the second potential's proposal. 8 of the lowest paths were then tried in DFT. The record gives one that runs downhill from the gas if there is one, and otherwise the lowest, preferring those without side reactions. Each saddle has a negative curvature in DFT, and was followed down on both sides. A lower path, or another reaction altogether, may exist. Any barrier between the gas and the path's start wasn't searched for in DFT.", "zero_point_terms": "They are harmonic, from the vibrations of 17 atoms at and around the reacting bonds, with all the others held. Each is for r²SCAN+rVV10's own states, and needn't suit a method whose value is between others.", "warnings": "The optimiser's points go through the program's interface for dynamics, which can warn of a trajectory's energy whenever the search jumps to an unrelated structure. A real change of electronic state at a given structure shows against its single point, and is then listed as a doubt."}, "known_errors": ["This sort of step missed our check against measurements. Against 10 barriers from the gas to the dissociation of H₂, CH₄ and NH₃ on elemental metals, derived from experiments, r²SCAN+rVV10 was off by 0.34 eV on average (55% of their mean size), and too low in 9. Of 24 differences over 0.3 eV between those cases, r²SCAN+rVV10 had the right sign in 24, and was off by 0.26 eV (35%) on average. Most of the references are for a rigid face, where ours relaxes. That of H₂ on Ru is on the way in from the gas, where ours is a later saddle. No precursor was checked.", "In 97 random steps of this kind, searched with one potential, a second search with twice the tries found a path more than 0.1 eV lower, or one with no barrier, in 16, where barriers averaged 0.9 eV. Three slower ones hadn't ended, and neither search can find a mechanism that wasn't among its routes.", "On our structures, mostly of non-metals, VASP's single points repeated 133 of r²SCAN+rVV10's barriers to 0.008 eV on average (1% of their mean size), and 159 reaction energies to 0.012 eV (1%). A finer k-mesh moved such values by under 0.01 eV on average (under 1%), and by 0.17 eV at most.", "Energies are electronic ones, extrapolated to no smearing, with no zero-point, thermal or entropy terms and no spin–orbit coupling. They hold for this slab and coverage, and the slab's size wasn't varied for this case."], "doubts": ["Some of these results are doubtful; see the notes after them."], "reacting_bonds": {"site_and_mechanism": "with the molecule's Co brought to a Nb atom bonded to ten Nb, and its C to a Nb atom bonded to ten Nb", "bonds_to_break": ["Co65–C76"], "pairs_that_the_search_drew_together": ["Co65–Nb52", "C76–Nb49"]}, "outcome": "One saddle was found on the path.", "values": [{"quantity": "barrier", "definition": "The energy of the saddle less that of the adsorbed complex. The path itself starts 0.46 eV above the latter, and no barrier between those two was calculated.", "eV": {"r²SCAN+rVV10": 0.61, "rev-vdW-DF2": 0.54, "RPBE": 0.44}, "agreement": "The slab's 2 methods with dispersion span 0.07 eV, or 11% of r²SCAN+rVV10's value.", "zero_point_term_to_add_eV": {"r²SCAN+rVV10": -0.01}}, {"quantity": "saddle's energy from the gas", "definition": "The energy of the saddle less that of the reactants apart. It's negative where the saddle lies below the gas's level.", "eV": {"r²SCAN+rVV10": -5.38, "rev-vdW-DF2": -4.73, "RPBE": -2.74}, "agreement": "The slab's 2 methods with dispersion agree on the sign, and span 0.65 eV, or 12% of r²SCAN+rVV10's value. RPBE, without dispersion, has the same sign as r²SCAN+rVV10.", "zero_point_term_to_add_eV": {"r²SCAN+rVV10": -0.07}}, {"quantity": "reverse barrier", "definition": "The energy of the saddle less that of the path's end.", "eV": {"r²SCAN+rVV10": 0.39, "rev-vdW-DF2": 0.33, "RPBE": 0.33}, "agreement": "The slab's 2 methods with dispersion span 0.06 eV, or 15% of r²SCAN+rVV10's value.", "zero_point_term_to_add_eV": {"r²SCAN+rVV10": -0.01}}, {"quantity": "adsorption energy", "definition": "The energy of the adsorbed complex less that of the reactants apart. It's negative where the gas binds, before it reacts. Only places near the reacting sites were searched.", "eV": {"r²SCAN+rVV10": -5.99, "rev-vdW-DF2": -5.27, "RPBE": -3.18}, "agreement": "The slab's 2 methods with dispersion agree on the sign, and span 0.72 eV, or 12% of r²SCAN+rVV10's value. RPBE, without dispersion, has the same sign as r²SCAN+rVV10.", "zero_point_term_to_add_eV": {"r²SCAN+rVV10": -0.06}}, {"quantity": "reaction energy", "definition": "The energy of the path's end less that of the reactants apart. It's negative where the step releases energy. The product is the minimum in which this path ends, and may not be the lowest.", "eV": {"r²SCAN+rVV10": -5.77, "rev-vdW-DF2": -5.06, "RPBE": -3.07}, "agreement": "The slab's 2 methods with dispersion agree on the sign, and span 0.71 eV, or 12% of r²SCAN+rVV10's value. RPBE, without dispersion, has the same sign as r²SCAN+rVV10.", "zero_point_term_to_add_eV": {"r²SCAN+rVV10": -0.07}}, {"quantity": "reaction energy to the lowest product found", "definition": "The same equation's energy, to the lowest product of a separate search over sites and conformers, which a learned potential proposed and DFT relaxed. No path to that product was calculated. This case's series take this value. Its route or site, before it relaxed: over one Nb atom. In it C76 is bonded to O77, Nb53, Nb54 and Nb49.", "eV": {"r²SCAN+rVV10": -6.15, "rev-vdW-DF2": -5.39, "RPBE": -3.38}, "agreement": "The slab's 2 methods with dispersion agree on the sign, and span 0.76 eV, or 12% of r²SCAN+rVV10's value. RPBE, without dispersion, has the same sign as r²SCAN+rVV10."}], "rate_constants": {"about": "log₁₀ of rates in s⁻¹ over one saddle at one site, by harmonic transition-state theory. Each takes its method's energies, and r²SCAN+rVV10's quantum vibrations of the atoms that the zero-point terms cover, with those under 50 cm⁻¹ raised to that. The spread is that of the methods with dispersion. It isn't the whole error, since tunnelling, other paths, anharmonic motion and the other atoms' entropy are left out. None is given where a barrier is too low for the theory, or from a molecule that the method binds by under 3kT. They haven't been checked against measurements, and aren't rates of growth or etching.", "tables": [{"of": "From the adsorbed complex over the saddle. The molecule can desorb instead, so this doesn't rank gases by how readily they react.", "rates": [{"celsius": 100, "log10_per_second": {"r²SCAN+rVV10": 4.8, "rev-vdW-DF2": 5.8, "RPBE": 7.2}, "spread_in_decades": 1.0}, {"celsius": 200, "log10_per_second": {"r²SCAN+rVV10": 6.6, "rev-vdW-DF2": 7.4, "RPBE": 8.4}, "spread_in_decades": 0.8}, {"celsius": 300, "log10_per_second": {"r²SCAN+rVV10": 7.7, "rev-vdW-DF2": 8.4, "RPBE": 9.2}, "spread_in_decades": 0.7}, {"celsius": 400, "log10_per_second": {"r²SCAN+rVV10": 8.5, "rev-vdW-DF2": 9.1, "RPBE": 9.8}, "spread_in_decades": 0.6}]}, {"of": "Backwards from the path's end over the saddle.", "rates": [{"celsius": 100, "log10_per_second": {"r²SCAN+rVV10": 7.3, "rev-vdW-DF2": 8.2, "RPBE": 8.2}, "spread_in_decades": 0.9}, {"celsius": 200, "log10_per_second": {"r²SCAN+rVV10": 8.5, "rev-vdW-DF2": 9.1, "RPBE": 9.1}, "spread_in_decades": 0.6}, {"celsius": 300, "log10_per_second": {"r²SCAN+rVV10": 9.2, "rev-vdW-DF2": 9.7, "RPBE": 9.8}, "spread_in_decades": 0.5}, {"celsius": 400, "log10_per_second": {"r²SCAN+rVV10": 9.7, "rev-vdW-DF2": 10.2, "RPBE": 10.2}, "spread_in_decades": 0.5}]}]}, "states": {"about": "All of these are r²SCAN+rVV10's, unless a key names another method. An atom's number is its place in the cell, and a bonded neighbour is any atom within about 1.3 times the sum of the covalent radii, which at a saddle can be a mere contact. Energies count from the surface before the step, with any arriving gas far away. An imaginary wavenumber is from DFT's curvature along a direction that the optimiser's model gave, so its size is a lower limit. Where a molecule has no bound empty level, its LUMO is a state of its box. A d band's centre is taken from 10 eV below the Fermi level to 5 eV above. The dipole is the whole cell's, and is positive where its positive end is on top.", "in_order": [{"state": "the surface before the step", "is": "a minimum", "bonded_neighbours_Å": {"Nb49": "10 Nb at 2.77 to 3.29", "Nb52": "10 Nb at 2.78 to 3.29"}, "bader_charges_e": {"Nb49": -0.11, "Nb52": -0.11}, "work_function_eV": 4.67, "d_band_centres_from_the_fermi_level_eV": {"Nb49": 0.74, "Nb52": 0.74}, "dipole_e_Å": 0.04}, {"state": "the arriving gas", "is": "a molecule of CoC₇H₅O₂", "lengths_Å": {"Co65–C76": 1.71}, "bonded_neighbours_Å": {"Co65": "C76 1.71, C78 1.71, C67 2.05, C70 2.06, C69 2.09, C66 2.09, C68 2.09", "C76": "O77 1.15, Co65 1.71"}, "bader_charges_e": {"Co65": 0.68, "C76": 0.97}, "homo_lumo_gap_eV": {"r²SCAN+rVV10": 3.02}}, {"state": "the adsorbed complex", "is": "a minimum off the path, the lowest that was found with the gas whole, which may lie at another site", "energy_eV": -5.99, "lengths_Å": {"Co65–C76": 1.97, "C78–Nb56": 2.15, "C76–Nb51": 2.15}, "bonded_neighbours_Å": {"Nb51": "C76 2.15, Co65 2.74, 10 Nb at 2.80 to 3.38", "Nb56": "C78 2.15, Co65 2.74, 10 Nb at 2.80 to 3.38", "Co65": "C76 1.97, C78 1.97, C66 2.08, C67 2.08, C70 2.09, C68 2.09, C69 2.12, Nb51 2.74, Nb56 2.74, Nb52 2.75", "C76": "O77 1.38, Co65 1.97, Nb51 2.15, Nb52 2.16, Nb63 2.27", "C78": "O79 1.38, Co65 1.97, Nb56 2.15, Nb52 2.16, Nb53 2.27"}, "bader_charges_e": {"Nb51": 0.45, "Nb56": 0.45, "Co65": 0.41, "C76": -0.39, "C78": -0.39, "sum over the atoms from the gas": -3.01}, "work_function_eV": 4.01, "dipole_e_Å": 0.48, "other_bonds_since_the_reactants": "Nb49–O79, Nb51–Co65, Nb51–C76, Nb52–C76, Nb52–O77, Nb52–C78, Nb52–O79, Nb53–C78 and 6 more formed"}, {"state": "the path's start", "is": "a minimum", "energy_eV": -5.53, "lengths_Å": {"Co65–C76": 1.99, "Co65–Nb52": 2.67, "C76–Nb49": 2.63}, "other_bonds_since_the_reactants": "Nb49–O77, Nb51–Co65, Nb51–C78, Nb52–C76, Nb52–C78, Nb52–O79, Nb53–C76, Nb53–O77 and 5 more formed"}, {"state": "the saddle", "is": "a saddle", "energy_eV": -5.38, "lengths_Å": {"Co65–C76": 2.52, "Co65–Nb52": 2.72, "C76–Nb49": 2.46}, "imaginary_wavenumber_per_cm": 118, "bonded_neighbours_Å": {"Nb49": "O77 2.34, C76 2.46, 10 Nb at 2.74 to 3.42", "Nb52": "C76 2.02, C78 2.17, O79 2.31, Co65 2.72, 10 Nb at 2.78 to 3.39", "Co65": "C78 1.90, C70 2.04, C66 2.07, C67 2.08, C69 2.08, C68 2.10, Nb56 2.67, Nb51 2.71, Nb52 2.72", "C76": "O77 1.30, Nb52 2.02, Nb53 2.24, Nb49 2.46, Nb56 2.68"}, "bader_charges_e": {"Nb49": 0.29, "Nb52": 0.8, "Co65": 0.28, "C76": -0.18, "sum over the atoms from the gas": -2.97}, "work_function_eV": 4.1, "dipole_e_Å": 0.42, "other_bonds_since_the_reactants": "Nb49–O77, Nb51–Co65, Nb51–C78, Nb52–C76, Nb52–C78, Nb52–O79, Nb53–C76, Nb53–O77 and 5 more formed"}, {"state": "the path's end", "is": "a minimum", "energy_eV": -5.77, "lengths_Å": {"Co65–C76": 3.52, "Co65–Nb52": 2.8, "C76–Nb49": 2.25}, "bonded_neighbours_Å": {"Nb49": "C76 2.25, O77 2.29, 10 Nb at 2.62 to 3.49", "Nb52": "C76 2.02, C78 2.21, O79 2.30, Co65 2.80, 10 Nb at 2.86 to 3.39", "Co65": "C78 1.88, C66 2.06, C70 2.07, C67 2.07, C69 2.09, C68 2.11, Nb51 2.47, Nb56 2.71, Nb52 2.80, Nb55 3.23", "C76": "O77 1.31, Nb52 2.02, Nb53 2.20, Nb49 2.25"}, "bader_charges_e": {"Nb49": 0.34, "Nb52": 0.94, "Co65": 0.11, "C76": -0.23, "sum over the atoms from the gas": -3.23}, "work_function_eV": 4.11, "dipole_e_Å": 0.41, "other_bonds_since_the_reactants": "Nb49–O77, Nb51–Co65, Nb51–C78, Nb52–C76, Nb52–C78, Nb52–O79, Nb53–C76, Nb53–O77 and 5 more formed"}]}, "structures": {"about": "Positions in Å of the reacting groups and the atoms that hold them, with the vacuum along +z. The slab is periodic in its plane, so two bonded atoms may be printed a cell apart. The minima and saddles are r²SCAN+rVV10's.", "the path's start": "Nb49 3.86 5.38 13.10; Nb51 5.75 -0.06 13.00; Nb52 4.69 2.66 12.75; Nb53 6.72 5.35 12.92; Nb55 8.65 -0.04 12.95; Nb56 7.59 2.72 13.00; Nb63 2.89 -0.02 12.96; Nb64 1.80 2.77 12.92; Co65 5.96 2.01 15.01; C66 7.50 1.12 16.15; C67 7.49 2.54 16.32; C68 6.21 2.90 16.86; C69 5.44 1.72 17.01; C70 6.23 0.62 16.55; H71 8.35 0.53 15.82; H72 8.31 3.21 16.11; H73 5.89 3.90 17.07; H74 4.43 1.66 17.37; H75 5.92 -0.41 16.50; C76 5.66 3.80 14.20; O77 5.46 5.03 14.70; C78 4.43 1.10 14.23; O79 3.20 1.72 14.28", "the saddle": "Nb49 3.82 5.43 13.07; Nb51 5.74 -0.11 12.96; Nb52 4.70 2.67 12.84; Nb53 6.75 5.37 12.89; Nb55 8.63 -0.03 12.98; Nb56 7.58 2.70 13.01; Nb63 2.89 -0.01 12.95; Nb64 1.81 2.76 12.94; Co65 6.07 1.68 14.97; C66 7.68 1.00 16.09; C67 7.59 2.42 16.18; C68 6.31 2.74 16.76; C69 5.62 1.54 16.99; C70 6.45 0.45 16.56; H71 8.55 0.44 15.78; H72 8.36 3.13 15.93; H73 5.94 3.74 16.94; H74 4.62 1.45 17.38; H75 6.20 -0.59 16.59; C76 5.51 3.99 14.13; O77 5.44 5.14 14.73; C78 4.44 1.03 14.24; O79 3.23 1.68 14.32", "the path's end": "Nb49 3.62 5.55 12.98; Nb51 5.71 -0.17 12.87; Nb52 4.79 2.80 13.11; Nb53 6.75 5.32 12.86; Nb55 8.60 -0.06 13.01; Nb56 7.64 2.63 13.01; Nb63 2.88 0.04 12.96; Nb64 1.86 2.74 12.97; Co65 6.27 1.20 14.86; C66 7.95 0.73 15.95; C67 7.74 2.15 15.96; C68 6.48 2.40 16.58; C69 5.91 1.15 16.92; C70 6.81 0.12 16.54; H71 8.87 0.23 15.66; H72 8.46 2.90 15.65; H73 6.03 3.37 16.72; H74 4.93 1.01 17.35; H75 6.65 -0.94 16.65; C76 5.19 4.47 14.16; O77 5.26 5.71 14.57; C78 4.51 0.93 14.25; O79 3.35 1.62 14.46"}, "notes_on_the_results": {"doubts": ["The path's start lies 0.46 eV above the adsorbed complex. No path up to it was converged, so a higher saddle may lie there. Or a much easier way may start from that complex."]}, "run_times": ["search for the step's paths with the learned potential PET-MAD and D3(BJ) (79 atoms): 1,985 s on 16 vCPUs (AMD EPYC).", "first guesses at the step's saddles with the learned potential PET-MAD and D3(BJ) (79 atoms): 230 s on 16 vCPUs (Intel Xeon).", "searches for saddles and their ends with a learned potential, and not DFT, 3 runs (79 atoms): 9 to 326 s each on one shared H100.", "turning groups about their bonds, with no energies: 2 s on 4 vCPUs (AMD EPYC).", "relaxations with a learned potential, and not DFT, 2 runs (79 atoms): 13 to 41 s each on one shared H100.", "checks of the proposed structures with the learned potential PET-MAD and D3(BJ), 2 runs (79 atoms): 24 to 106 s each on 8 vCPUs (AMD EPYC, Intel Xeon).", "r²SCAN+rVV10 relaxation in our DFT code, with the learned potential PET-MAD choosing the steps, 9 runs (64 to 79 atoms): 178 to 789 s each on 16 vCPUs (AMD EPYC, Intel Xeon).", "r²SCAN+rVV10 single point in our DFT code, with a search for lower electronic states, 12 runs (64 to 79 atoms): 1,185 to 4,777 s each on 16 vCPUs (AMD EPYC 9755, Intel Xeon, Intel Xeon 6975P-C).", "r²SCAN+rVV10 relaxation of a molecule in our DFT code, with the learned potential PET-MAD choosing the steps, 2 runs (15 atoms): 43 to 126 s each on 8 vCPUs (AMD EPYC).", "r²SCAN+rVV10 single point of a molecule in our DFT code, with a search for lower electronic states (15 atoms): 55 s on 8 vCPUs (AMD EPYC).", "r²SCAN+rVV10 search for saddles and their ends in our DFT code, with the learned potential PET-MAD choosing the steps (79 atoms): 10,320 s on 16 vCPUs (Intel Xeon).", "search for the lowest product with the learned potential PET-MAD and D3(BJ) (79 atoms): 305 s on 16 vCPUs (AMD EPYC).", "rev-vdW-DF2 single point in our DFT code, with a search for lower electronic states, 2 runs (64 to 79 atoms): 424 to 778 s each on 16 vCPUs (Intel Xeon).", "RPBE single point in our DFT code, with a search for lower electronic states, 2 runs (64 to 79 atoms): 430 to 749 s each on 16 vCPUs (Intel Xeon).", "rev-vdW-DF2 single point of a molecule in our DFT code, with a search for lower electronic states (15 atoms): 26 s on 8 vCPUs (AMD EPYC).", "RPBE single point of a molecule in our DFT code, with a search for lower electronic states (15 atoms): 24 s on 8 vCPUs (AMD EPYC).", "rev-vdW-DF2 single points on 3 structures in our DFT code, with a search for lower electronic states (79 atoms): 1,450 s on 16 vCPUs (AMD EPYC).", "RPBE single points on 3 structures in our DFT code, with a search for lower electronic states (79 atoms): 1,643 s on 16 vCPUs (Intel Xeon).", "r²SCAN+rVV10 force constants by finite differences in our DFT code, 4 runs (64 to 79 atoms): 925 to 7,735 s each on 16 vCPUs (Intel Xeon).", "r²SCAN+rVV10 force constants by finite differences in our DFT code (15 atoms): 540 s on 8 vCPUs (AMD EPYC)."]}